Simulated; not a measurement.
{"formula": "NaH", "space_group": "Fm-3m", "property": "phonon spectrum", "method": {"name": "harmonic phonons by finite displacements in r²SCAN", "program": "The DFT code for the forces and phonopy 4.13 for the interpolation, with our own scripts for the force constants and sums", "known_error": "In our tests of r²SCAN on insulators without moments, the highest optical frequency at Γ, without any longitudinal shift, was typically 1.3% from the measured one (91 crystals) and the entropy at 298 K 1.2% (62), with nine in ten within about 6 and 4%, but one soft polar mode was 30% too low."}, "notes": ["The force constants are from frozen waves at 16 distinct wavevectors, on a superlattice that is at least 20 Å across.", "The LO–TO splitting is from Born charges and ε∞ found by perturbation theory with r²SCAN.", "The optical frequencies at Γ are without the shift of the longitudinal modes.", "The sums over the modes are given whether or not the crystal survives to each temperature, and leave out anharmonicity and thermal expansion.", "An instability between the calculated wavevectors could be missed, as could a weak one to a uniform strain.", "The Debye temperature is that of a Debye spectrum with the same mean frequency, and can lie far from the usual one, which rests on the sound waves.", "The dispersion's lines are in the reciprocal axes of the conventional cell, and run from Γ up to the wave that doubles the primitive cell. A point with * is interpolated, which is least sure for the lowest branches, and can make a real mode imaginary. At ζ = 0 the longitudinal modes have their shift for that direction.", "The remaining notes are on the crystal's structure and ground state.", "The gap in r²SCAN is typically 20 to 30% too narrow, by our tests."], "caution": "The crystal's structure or ground state is in some doubt; see the notes after the results.", "values": {"has_imaginary_modes": false, "highest_frequency_cm-1": 933, "optical_frequencies_at_gamma_cm-1": [540, 540, 540], "highest_longitudinal_frequency_at_gamma_cm-1": 933, "frequencies_at_zone_boundary_cm-1": {"L": [128, 128, 245, 610, 610, 921], "X": [144, 144, 210, 705, 705, 881]}, "dispersion_cm-1": {"(ζ, 0, 0)": {"ζ = 0": [0, 0, 0, 540, 540, 933], "ζ = 1/4*": [66, 66, 97, 569, 569, 923], "ζ = 1/2*": [111, 111, 167, 633, 633, 908], "ζ = 3/4*": [136, 136, 202, 685, 685, 887], "ζ = 1": [144, 144, 210, 705, 705, 881]}, "(ζ, ζ, 0)": {"ζ = 0": [0, 0, 0, 540, 540, 933], "ζ = 1/4*": [80, 93, 136, 557, 596, 924], "ζ = 1/2*": [126, 158, 201, 606, 719, 885], "ζ = 3/4*": [141, 181, 197, 673, 785, 834], "ζ = 1": [144, 144, 210, 705, 705, 881]}, "(ζ, ζ, ζ)": {"ζ = 0": [0, 0, 0, 540, 540, 933], "ζ = 1/8*": [54, 54, 92, 551, 551, 932], "ζ = 1/4*": [96, 96, 171, 576, 576, 928], "ζ = 3/8*": [120, 120, 225, 601, 601, 923], "ζ = 1/2": [128, 128, 245, 610, 610, 921]}}, "density_of_states": {"bin_width_cm-1": 50, "percent_of_modes": [0, 3, 23, 14, 10, 0, 0, 0, 0, 0, 0, 4, 10, 10, 6, 3, 2, 8, 6]}, "mean_frequency_cm-1": 447, "mean_frequency_by_element_cm-1": {"Na": 159, "H": 734}, "debye_temperature_of_the_mean_frequency_K": 857, "widest_gap_cm-1": 295, "branch_groups": [{"branches": 3, "range_cm-1": [0, 245], "kinetic_energy_percent": {"Na": 99}}, {"branches": 3, "range_cm-1": [540, 933], "kinetic_energy_percent": {"H": 99}}], "zero_point_energy_meV_per_atom": 83.1, "vibrational_free_energy_meV_per_atom": {"50 K": 83, "100 K": 81, "200 K": 72, "298 K": 56, "600 K": -25, "1000 K": -185}, "vibrational_entropy_J_per_K_mol_atoms": {"50 K": 1.2, "100 K": 5.3, "200 K": 12.6, "298 K": 18.6, "600 K": 32.3, "1000 K": 44.1}, "isochoric_heat_capacity_J_per_K_mol_atoms": {"50 K": 3.3, "100 K": 8.4, "200 K": 13.1, "298 K": 16.7, "600 K": 22.0, "1000 K": 23.8}, "isochoric_specific_heat_at_298_K_J_per_g_K": 1.4, "mean_on_site_force_constant_N_per_m": {"Na": 39, "H": 33}, "rms_displacement_along_one_axis_at_298_K_Å": {"Na": 0.133, "H": 0.172}, "rms_displacement_along_one_axis_at_0_K_Å": {"Na": 0.071, "H": 0.155}}, "measured": ["Measured: heat capacity 36.39 J/(mol K) (298 K).", "Measured: heat capacity 36.4 J/(mol K) (298.15 K, evaluated compilation).", "Measured: highest zone-centre phonon 500.3 cm⁻¹ (powder, zone-centre TO phonon).", "Measured: standard entropy 40.02 J/(mol K) (298 K).", "Measured: standard entropy 40 J/(mol K) (298.15 K, evaluated compilation)."], "structure": {"cell": {"a": 4.796}, "sites": [["Na", "4a", 0, 0, 0], ["H", "4b", 0.5, 0.5, 0.5]], "relaxed_in": "r²SCAN", "starting_structure": "a measured one from the Crystallography Open Database"}, "ground_state": {"method": "r²SCAN", "program": "dft", "energy_above_hull_meV_per_atom": 0, "magnetic_order": "none"}, "notes_on_the_results": {"notes": ["The zone's boundary is listed only where a wave doubles the cell. The softest mode there has 100% of its kinetic energy on Na, and moves the atoms mostly across the wavevector. Na moves furthest.", "The remaining notes are on the crystal's structure and ground state.", "Its volume ends 5% smaller than in the measured structure from which it began, which is beyond the usual error."]}, "run_times": {"this_property": ["r²SCAN single point, 28 runs: from 4 s (2 atoms, 864 k-points) to 22 s (12 atoms, 144 k-points) on 4 vCPUs (AMD EPYC), summing to 6.3 min.", "r²SCAN DFPT permittivity and Born charges with their ground state (2 atoms, 7×7×7 k-mesh, further k-points of its own for the field's response): 6 s on 4 vCPUs (AMD EPYC).", "phonopy, phonon spectrum and thermal properties from given force constants (2 atoms): 3 s on 4 vCPUs (AMD EPYC).", "phonopy, phonon density of states from given force constants (2 atoms): 8 s on 4 vCPUs (AMD EPYC).", "phonopy, phonon dispersion from given force constants (2 atoms): 3 s on 4 vCPUs (AMD EPYC).", "Together these used 27 vCPU-minutes."]}}